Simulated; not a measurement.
{"formula": "Cr2Pt9Au", "space_group": "P4/mmm", "property": "relaxed structure and formation energy", "method": {"name": "r²SCAN", "program": "dft", "known_error": "On magnetic metals in our tests, it missed measured formation enthalpies by 0.08 eV per atom and volumes by 2% on average. Its competing phases and elements may have used any of our builds. Put on one zero, their energies agreed within 0.13 meV per atom in nine of ten, but about one magnetic run in fifty ended in another state."}, "notes": ["A learned potential took the relaxation's first steps, and DFT finished it. No distortion of lower symmetry was looked for, except any that an order of spins or orbitals brings, so the crystal may be unstable against one.", "The values with spin–orbit coupling rest on a further run, with no atom moved and the spins started along c. All the others leave it out.", "The hull is built from a list of measured and predicted phases of these elements, in the same method. Most of those were relaxed by a learned potential and then loosely by DFT, which in a few left the potential's cell as it was.", "In our tests the cohesive energies of 22 transition metals missed by 0.4 eV per atom on average, and a compound carries its elements' errors in proportion.", "The states at the Fermi level are averaged over about 0.1 eV.", "A label such as Pt1 counts that element's sites, in the structure's order.", "The formation energy is relative to antiferromagnetic bcc Cr, fcc Pt and fcc Au.", "Our list of phases has no other structure of this formula, so none was compared.", "r²SCAN puts the magnetic metals Cr, Fe and Co too low in energy beside many of their compounds, so one that has been made can seem unstable, most of all where that element is among its competing phases. In our tests, the formation energies of CoSb, Co₂P, Zr₂Co, HfCo₂, FeGe, FeSi and Cr₃Si lay about 0.1 to 0.2 eV per atom above measured ones, but those of Pt's alloys with Cr or Fe (CrPt₃, FePt, FePt₃ and Fe₃Pt) lay about as far below.", "r²SCAN can give a metal moments that are too large, or that the real one lacks, and can choose the wrong order."], "values": {"formation_energy_eV_per_atom": -0.215, "energy_above_hull_meV_per_atom": 20, "cohesive_energy_eV_per_atom": 5.34, "band_gap_eV": 0.0, "states_at_fermi_level_per_eV_per_atom": 1.2, "unenhanced_sommerfeld_coefficient_mJ_per_K2_per_mol_of_atoms": 2.83, "density_g_per_cm3": 18.76, "volume_Å3_per_atom": 15.17, "magnetic_order": "antiferromagnetic", "kind_of_order_is_decided_in_this_method": true, "net_moment_μB_per_formula_unit": 0.0, "formation_energy_with_spin_orbit_eV_per_atom": -0.205, "band_gap_with_spin_orbit_eV": 0.0, "states_at_fermi_level_with_spin_orbit_per_eV_per_atom": 1.12, "dimensions_of_bonding": 3, "is_polar": false, "nearest_neighbours_Å": {"Cr–Pt": 2.71, "Pt–Pt": 2.74, "Pt–Au": 2.78}, "neighbours": {"Cr": "12 Pt (4 at 2.71, 4 at 2.77 and 4 at 2.78 Å) [cuboctahedron]", "Pt1": "4 Au at 2.78 Å and 8 Pt at 2.85 Å [cuboctahedron]", "Pt2": "8 Pt (4 at 2.75 and 4 at 2.78 Å) and 4 Cr at 2.77 Å [cuboctahedron]", "Pt3": "8 Pt (4 at 2.74 and 4 at 2.75 Å) and 4 Cr at 2.78 Å [cuboctahedron]", "Pt4": "2 Cr at 2.71 Å, 8 Pt (2 at 2.74, 4 at 2.78 and 2 at 2.85 Å) and 2 Au at 2.85 Å [cuboctahedron]", "Au": "12 Pt (4 at 2.78 and 8 at 2.85 Å) [cuboctahedron]"}, "shortest_distances_of_other_pairs_Å": {"Cr–Cr": 3.92, "Au–Au": 3.93, "Cr–Au": 3.94}, "lowest_mixture_of_other_formulas": [{"formula": "CrPt5", "space_group": "Cmmm", "share_of_atoms": 0.75, "formation_energy_eV_per_atom": -0.239, "structure_is_from": "Alexandria"}, {"formula": "CrPt3", "space_group": "Pm-3m", "share_of_atoms": 0.167, "formation_energy_eV_per_atom": -0.334, "structure_is_from": "the Materials Project"}, {"formula": "Au", "share_of_atoms": 0.083}], "energy_above_that_mixture_meV_per_atom": 20}, "structure": {"cell": {"a": 3.926, "c": 11.807}, "sites": [["Cr", "2g", 0, 0, 0.334], ["Pt", "1c", 0.5, 0.5, 0], ["Pt", "2e", 0, 0.5, 0.5], ["Pt", "2h", 0.5, 0.5, 0.3375], ["Pt", "4i", 0, 0.5, 0.1753], ["Au", "1a", 0, 0, 0]], "relaxed_in": "r²SCAN", "before_relaxation": {"source": "a calculated one from the Alexandria database", "space_group": "P4/mmm", "cell": {"a": 3.944, "c": 11.882}, "sites": [["Cr", "2g", 0, 0, 0.3342], ["Pt", "1c", 0.5, 0.5, 0], ["Pt", "2e", 0, 0.5, 0.5], ["Pt", "2h", 0.5, 0.5, 0.3382], ["Pt", "4i", 0, 0.5, 0.1773], ["Au", "1a", 0, 0, 0]]}}, "run_times": {"relaxation_and_ground_state": ["The learned potential PET-OMat, first guess at the structure, which DFT may not use (12 atoms): 10 s on 4 vCPUs (AMD EPYC).", "r²SCAN single point, 3 runs (12 atoms, spin-polarised): from 19 s (50 k-points) to 41 s (256 k-points, light settings) on 4 vCPUs (AMD EPYC), summing to 85 s.", "r²SCAN single point, 12 runs (spin-polarised): from 14 s (24 atoms, 128 k-points, light settings) to 32 s (24 atoms, 294 k-points) on 16 vCPUs (AMD EPYC), summing to 4.3 min.", "r²SCAN relaxation, 3 runs (spin-polarised): from 14 s (12 atoms, 196 k-points, 4 steps) to 30 s (24 atoms, 100 k-points, 5 steps) on 16 vCPUs (AMD EPYC), summing to 63 s.", "r²SCAN single point with band energies (24 atoms, 294 k-points, bands at 72 k-points, spin-polarised): 55 s on 16 vCPUs (AMD EPYC).", "r²SCAN single point with density of states (24 atoms, 64 k-points, 512-point k-mesh for the density of states, spin-polarised): 35 s on 16 vCPUs (AMD EPYC).", "r²SCAN+SOC single point with density of states (24 atoms, 64 k-points, 512-point k-mesh for the density of states): 99 s on 16 vCPUs (AMD EPYC).", "Together these used 2.4 vCPU-hours."]}}